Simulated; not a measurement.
{"formula": "In7AlP8", "space_group": "F-43m", "property": "point defect", "of": {"defect": "interstitial H"}, "method": {"name": "HSE06 supercell at one k-point, with the atoms held where r²SCAN+rVV10 left them after a search in PBEsol, and corrected for its size", "program": "VASP 6.6.1, with our DFT code for the band gap and the permittivities, and pydefect 0.10.1 for the correction", "known_error": "Hydrogen's levels were 0.09 eV from measured ones on average in eight semiconductors."}, "notes": ["Charges from +1 to −1 were calculated, in a supercell of 64 atoms whose images lie 11.7 Å apart. There, at one mean-value k-point, away from Γ, VASP relaxed 13 defect structures with PBEsol, and then, with r²SCAN+rVV10, the best at each charge that the defect held. A relaxation stops, often at its first step in the second functional, once it is predicted to gain under 4 meV more in the first or 8 meV in the second, and that gain is counted. One that runs out of steps may have up to 50 meV left. The size correction (after Kumagai and Oba) uses a static permittivity of 12.0.", "Only its likeliest places were calculated, so a lower one may have been missed. Only the nearest neighbours are listed, so longer bonds may be left out.", "The remaining notes are on the crystal's structure and ground state.", "The gap in r²SCAN+rVV10 is typically 20 to 30% too narrow, by our tests."], "values": {"host_band_gap_eV": 1.7, "stable_charges": [1, -1], "transition_levels": [{"charges": "+1/-1", "above_valence_band_eV": 1.23, "below_conduction_band_eV": 0.47}]}, "structure": {"cell": {"a": 11.663}, "sites": [["In", "4a", 0, 0, 0], ["In", "24g", 0.0006, 0.25, 0.25], ["Al", "4b", 0.5, 0.5, 0.5], ["P", "16e", 0.3806, 0.3806, 0.3806], ["P", "16e", 0.875, 0.875, 0.875]], "relaxed_in": "r²SCAN+rVV10", "starting_structure": "an ordered model of a disordered alloy, made by putting other elements into a structure from the Materials Project or the Crystallography Open Database and relaxing it with the learned potential PET-OMat"}, "ground_state": {"method": "r²SCAN+rVV10", "program": "our DFT code", "energy_above_hull_meV_per_atom": 9, "magnetic_order": "none"}, "notes_on_the_results": {"notes": ["VASP then ran HSE06 on four of the defect's structures and on the perfect cell, with the atoms held. Those are the states that were stable in r²SCAN or might become so, and the hybrid hasn't tested any other charge. The valence-band top is the perfect cell's highest level, moved by r²SCAN's step from its k-point to the true top, and the gap of 1.7 eV is HSE06's by our DFT code.", "As the Fermi level rises through the gap, the defect's charge goes from +1 to −1. (+1/−1) lies 1.23 eV above the valence-band top and 0.47 eV below the conduction-band bottom. It takes more than one electron at once (negative U), and there the charge 0 lies 0.45 eV higher by a hydrogen-like estimate.", "Counting from the valence-band top, the study from r²SCAN+rVV10's energies, in the same gap, has (+1/−1) at 1.14 eV.", "At a charge of +1, it has 1 P at 1.44 Å. At a charge of −1, it has 1 Al at 1.68 Å."]}, "run_times": {"this_property": ["Our DFT code, r²SCAN single point, 2 runs (16 atoms): 6 s (3×3×3 k-mesh) and 10 s (5×5×5 k-mesh) on 4 vCPUs (AMD EPYC).", "Our DFT code, r²SCAN single point with band energies, 3 runs (16 atoms): from 11 s (3×3×3 k-mesh, bands at 2 k-points) to 17 s (4×4×4 k-mesh, bands at 4 k-points) on 4 vCPUs (AMD EPYC), summing to 42 s.", "Our DFT code, HSE06 single point (16 atoms, 4×4×4 k-mesh): 47 s on 16 vCPUs (AMD EPYC).", "Our DFT code, r²SCAN DFPT Γ-point phonons, permittivity and Born charges with their ground state (16 atoms, 4×4×4 k-mesh, 4×4×4 k-mesh for the density and further k-points of its own for the field's response): 74 s on 16 vCPUs (AMD EPYC).", "pydefect, finite-size charge corrections, 19 runs: 2 to 3 s each on 4 vCPUs, summing to 39 s.", "Its runs, timed or not, include those on the perfect crystal, and the semilocal search for the defect's structures."]}}